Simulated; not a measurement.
{"formula": "CaFeGe2O6", "space_group": "C2/c", "property": "phonon spectrum", "method": {"name": "harmonic phonons by finite displacements in r²SCAN+U", "program": "Our DFT code for the forces and phonopy 4.13 for the interpolation, with our own scripts for the force constants and sums", "known_error": "In our tests of r²SCAN, 11 of 136 crystals with a measured structure had an imaginary mode, and in 7 crystals whose lowest mode was at 20i to 73i cm⁻¹, VASP's lay within 9 cm⁻¹ of it."}, "notes": ["The force constants are from frozen waves at 8 distinct wavevectors, on a superlattice that is at least 10 Å across.", "Its magnetic state has less symmetry than its space group, as has any distortion that comes with it, which can split modes, and where it makes two kinds of one named point, the softer is listed.", "The LO–TO splitting is from Born charges and ε∞ found by perturbation theory in our DFT code with PBEsol+U, on the crystal as relaxed in PBEsol+U, with a U of 3.5 eV on Fe, so the longitudinal modes and the highest frequency are less sure than the rest.", "The optical frequencies at Γ are without the shift of the longitudinal modes.", "The zone's boundary is listed only where a wave doubles the cell.", "The dispersion's lines are in the reciprocal axes of the conventional cell, and run from Γ up to the wave that doubles the primitive cell. A point with * is interpolated, which is least sure for the lowest branches, and can make a real mode imaginary. At ζ = 0 the longitudinal modes have their shift for that direction. The moments make some equivalent directions unlike. Each line is only one of those, and its indices don't say which.", "A negative frequency is an imaginary one.", "Wavevectors q are in the reciprocal axes of the conventional cell.", "The remaining notes are on the crystal's structure and ground state.", "In our tests on oxides, the gap in r²SCAN with a U missed measured ones by 0.5 eV on average, and was about as often too wide as too narrow.", "r²SCAN+U can choose the wrong magnetic order, or give one to a crystal that really has none."], "caution": "Some of these results are doubtful; see the notes after them.", "structure": {"cell": {"a": 10.187, "b": 9.055, "c": 5.433, "beta": 103.82}, "sites": [["Ca", "4e", 0, 0.1948, 0.25], ["Fe", "4e", 0, 0.588, 0.25], ["Ge", "8f", 0.2139, 0.0985, 0.7713], ["O", "8f", 0.1116, 0.4053, 0.142], ["O", "8f", 0.1324, 0.2581, 0.6521], ["O", "8f", 0.1427, 0.0332, 0.0232]], "relaxed_in": "r²SCAN+U (U = 2.5 eV on Fe)", "starting_structure": "a calculated one from the Materials Project"}, "values": {"has_imaginary_modes": true, "most_imaginary_frequency_cm-1": -190, "most_imaginary_at": "q = (1, 0, 0)", "highest_frequency_cm-1": 886, "optical_frequencies_at_gamma_cm-1": [84, 91, 93, 140, 140, 146, 147, 149, 153, 156, 161, 184, 195, 197, 197, 224, 231, 234, 236, 249, 252, 256, 270, 271, 280, 285, 290, 290, 305, 312, 328, 340, 347, 362, 372, 385, 395, 411, 422, 422, 435, 492, 493, 512, 539, 706, 707, 729, 749, 761, 790, 797, 807, 809, 825, 832, 837], "highest_longitudinal_frequency_at_gamma_cm-1": 864, "frequencies_at_zone_boundary_cm-1": {"q = (1, 0, 0)": [-190, 76, 80, 88, 92, 94, 99, 140, 146, 156, 157, 164, 164, 182, 186, 187, 204, 220, 222, 223, 224, 227, 252, 256, 258, 264, 266, 275, 287, 289, 305, 310, 328, 330, 333, 348, 360, 374, 380, 387, 395, 424, 436, 453, 498, 504, 512, 546, 707, 707, 746, 752, 757, 766, 795, 804, 815, 825, 835, 886], "q = (1/2, 1/2, 0)": [-107, 62, 70, 80, 82, 113, 120, 123, 135, 151, 153, 166, 169, 170, 179, 189, 207, 207, 214, 225, 231, 239, 246, 249, 265, 267, 280, 282, 284, 290, 296, 314, 316, 328, 340, 342, 368, 373, 390, 392, 414, 432, 436, 439, 490, 509, 515, 542, 706, 707, 743, 744, 770, 790, 793, 804, 827, 831, 831, 872], "q = (1, 0, 1/2)": [67, 67, 107, 108, 134, 134, 144, 144, 147, 147, 161, 161, 169, 169, 185, 185, 196, 196, 218, 218, 233, 233, 244, 244, 265, 265, 276, 276, 283, 283, 305, 305, 328, 328, 344, 344, 368, 368, 381, 381, 414, 414, 451, 451, 494, 494, 533, 533, 736, 736, 747, 747, 756, 756, 812, 812, 814, 814, 843, 843], "q = (0, 0, 1/2)": [86, 86, 100, 100, 115, 115, 123, 123, 152, 152, 170, 170, 177, 177, 189, 189, 209, 209, 214, 214, 229, 229, 241, 241, 259, 259, 274, 274, 294, 294, 323, 323, 326, 326, 344, 344, 362, 362, 393, 393, 425, 425, 460, 460, 498, 498, 526, 526, 720, 720, 752, 752, 790, 790, 801, 801, 825, 825, 830, 830], "q = (1/2, 1/2, 1/2)": [91, 95, 107, 112, 113, 119, 125, 139, 140, 154, 159, 166, 173, 177, 190, 200, 205, 206, 219, 221, 222, 233, 237, 247, 255, 263, 274, 278, 281, 290, 304, 320, 333, 333, 343, 344, 360, 364, 377, 382, 424, 433, 440, 460, 493, 509, 526, 530, 723, 733, 740, 744, 784, 784, 801, 806, 816, 826, 831, 841]}, "dispersion_cm-1": {"(ζ, 0, 0)": {"ζ = 0": [0, 0, 0, 84, 91, 110, 140, 140, 146, 147, 153, 156, 160, 161, 184, 195, 197, 197, 229, 231, 234, 236, 252, 256, 258, 270, 280, 285, 290, 290, 296, 305, 328, 332, 342, 347, 362, 379, 385, 395, 411, 422, 422, 435, 492, 512, 516, 539, 706, 707, 729, 749, 791, 792, 797, 807, 825, 832, 837, 857], "ζ = 1/2*": [-104, 34, 54, 83, 102, 107, 110, 114, 141, 153, 157, 157, 171, 176, 181, 183, 195, 207, 217, 228, 237, 249, 252, 252, 261, 264, 271, 278, 289, 297, 305, 307, 320, 336, 337, 348, 363, 368, 383, 399, 404, 418, 422, 448, 498, 511, 511, 540, 707, 708, 738, 751, 767, 782, 802, 809, 813, 831, 833, 875], "ζ = 1": [-190, 76, 80, 88, 92, 94, 99, 140, 146, 156, 157, 164, 164, 182, 186, 187, 204, 220, 222, 223, 224, 227, 252, 256, 258, 264, 266, 275, 287, 289, 305, 310, 328, 330, 333, 348, 360, 374, 380, 387, 395, 424, 436, 453, 498, 504, 512, 546, 707, 707, 746, 752, 757, 766, 795, 804, 815, 825, 835, 886]}, "(0, ζ, 0)": {"ζ = 0": [0, 0, 0, 84, 91, 93, 140, 140, 146, 147, 149, 156, 156, 161, 195, 197, 197, 199, 224, 231, 235, 236, 249, 252, 256, 270, 271, 280, 289, 290, 290, 310, 312, 328, 340, 347, 372, 385, 387, 411, 422, 422, 435, 456, 493, 506, 512, 539, 706, 707, 729, 761, 766, 791, 797, 809, 825, 830, 832, 864], "ζ = 1/2*": [-112, 54, 60, 81, 99, 101, 119, 129, 131, 147, 161, 163, 167, 182, 191, 192, 200, 212, 216, 218, 231, 239, 242, 242, 264, 270, 272, 273, 287, 292, 302, 309, 315, 329, 337, 343, 364, 377, 379, 403, 420, 427, 439, 447, 492, 509, 511, 545, 706, 707, 733, 759, 767, 772, 800, 809, 815, 827, 835, 880], "ζ = 1": [-190, 76, 80, 88, 92, 94, 99, 140, 146, 156, 157, 164, 164, 182, 186, 187, 204, 220, 222, 223, 224, 227, 252, 256, 258, 264, 266, 275, 287, 289, 305, 310, 328, 330, 333, 348, 360, 374, 380, 387, 395, 424, 436, 453, 498, 504, 512, 546, 707, 707, 746, 752, 757, 766, 795, 804, 815, 825, 835, 886]}, "(0, 0, ζ)": {"ζ = 0": [0, 0, 0, 84, 91, 93, 140, 140, 147, 147, 151, 153, 156, 161, 184, 197, 197, 199, 225, 231, 234, 236, 249, 252, 256, 270, 273, 280, 285, 290, 290, 305, 314, 328, 347, 362, 371, 385, 395, 411, 422, 422, 435, 459, 492, 496, 512, 539, 707, 729, 746, 749, 779, 791, 797, 807, 825, 829, 832, 837], "ζ = 1/4*": [44, 49, 96, 98, 119, 126, 129, 133, 137, 144, 152, 156, 166, 170, 176, 184, 193, 198, 221, 224, 239, 243, 245, 253, 258, 269, 270, 280, 290, 296, 302, 316, 318, 328, 332, 358, 364, 380, 396, 396, 420, 425, 449, 462, 495, 496, 518, 534, 713, 725, 748, 751, 784, 791, 798, 806, 824, 829, 830, 834], "ζ = 1/2": [86, 86, 100, 100, 115, 115, 123, 123, 152, 152, 170, 170, 177, 177, 189, 189, 209, 209, 214, 214, 229, 229, 241, 241, 259, 259, 274, 274, 294, 294, 323, 323, 326, 326, 344, 344, 362, 362, 393, 393, 425, 425, 460, 460, 498, 498, 526, 526, 720, 720, 752, 752, 790, 790, 801, 801, 825, 825, 830, 830]}}, "density_of_states": {"bin_width_cm-1": 50, "percent_of_modes": [1, 5, 10, 12, 11, 11, 9, 7, 6, 3, 5, 0, 0, 0, 5, 5, 8, 1], "percent_imaginary": 0.8}, "mean_frequency_cm-1": null, "zero_point_energy_meV_per_atom": null, "vibrational_entropy_J_per_K_mol_atoms": null, "isochoric_heat_capacity_J_per_K_mol_atoms": null}, "ground_state": {"method": "r²SCAN+U", "program": "our DFT code", "energy_above_hull_meV_per_atom": 6, "magnetic_order": "antiferromagnetic"}, "notes_on_the_results": {"notes": ["There are imaginary modes at 3 of the 8 wavevectors that were calculated. The lowest calculated mode is 190i cm⁻¹ at the zone-boundary point q = (1, 0, 0). It has 78% of its kinetic energy on O and 11% on Ge. O moves furthest. So the crystal would distort at 0 K, unless zero-point motion prevents it. Heat can make such a structure stable, which harmonic phonons can't show.", "The sums over the modes don't count as values, since they need every mode to be real. With every imaginary mode, which is 0.8% of all, taken as a real one of the same size, the sums over the zone give a mean frequency of 371 cm⁻¹, a zero-point energy of 69.0 meV per atom, and at 298 K an entropy of 19.6 and a heat capacity of 18.8 J/(K·mol of atoms). The lowest gap in the spectrum runs from 465 to 490 cm⁻¹.", "The forces are those of its calculated antiferromagnetic order at 0 K.", "The remaining notes are on the crystal's structure and ground state.", "The crystal's relaxation began in space group P-1 with 20 atoms in the primitive cell, and ended within 0.03 Å of the higher symmetry of space group C2/c."]}, "run_times": {"this_property": ["Our DFT code, r²SCAN+U single point, 271 runs (spin-polarised): from 47 s (40 atoms, 48 k-points) to 8.0 min (80 atoms, 24 k-points) on 16 vCPUs, summing to 16 h.", "Our DFT code, PBEsol+U single point, 2 runs (40 atoms, 20 k-points, spin-polarised): 18 to 34 s each on 16 vCPUs (Intel Xeon).", "Our DFT code, PBEsol+U search for the lowest filling of the orbitals (40 atoms, 6 k-points, spin-polarised, light settings): 2.5 min on 4 vCPUs (Intel Xeon).", "Our DFT code, PBEsol+U relaxation, 2 runs (40 atoms, spin-polarised): 48 s (20 k-points, 7 steps) and 83 s (84 k-points, 2 steps) on 16 vCPUs (Intel Xeon).", "Our DFT code, PBEsol+U single point with band energies, 2 runs (40 atoms, 84 k-points, spin-polarised): 85 s (bands at 29 k-points) and 2.0 min (bands at 87 k-points) on 16 vCPUs (Intel Xeon).", "Our DFT code, PBEsol+U DFPT permittivity and Born charges with their ground state (40 atoms, 54 k-points, 96-point k-mesh for the field's response in a reduced basis, spin-polarised): 36 min on 32 vCPUs (Intel Xeon).", "phonopy, phonon spectrum and thermal properties from given force constants (20 atoms): 9 s on 4 vCPUs (AMD EPYC).", "phonopy, phonon density of states from given force constants (20 atoms): 5 s on 4 vCPUs (AMD EPYC).", "phonopy, phonon dispersion from given force constants (20 atoms): 2 s on 4 vCPUs (AMD EPYC).", "Together these used 283 vCPU-hours."]}}